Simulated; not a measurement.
{"formula": "InIBr", "space_group": "C2", "property": "band gap", "method": {"name": "HSE06, without phonons or spin–orbit coupling, but for the values that name the coupling", "program": "dft", "known_error": "In our tests on 31 oxides and halides of Zn, Cd, Ga, In, Ge, Sn or Sb, HSE06's gap was nearly always narrower than the measured one, by 0.55 eV on average."}, "notes": ["HSE06's band edges were sought on its k-mesh, at points where the ground state's bands lie at or near their edges, and where its own levels pointed to a narrower gap. So a place that symmetry doesn't fix is usually taken from those bands, and is only rough.", "The change that spin–orbit coupling makes to the gap is from HSE06 made self-consistent with it.", "Coordinates of k are in the reciprocal axes of the conventional cell."], "structure": {"cell": {"a": 10.109, "b": 8.607, "c": 7.113, "beta": 129.55}, "sites": [["In", "2a", 0, 0, 0], ["In", "2a", 0, 0.494, 0], ["I", "4c", 0.1855, 0.3218, 0.4153], ["Br", "4c", 0.1878, 0.6728, 0.9735]], "relaxed_in": "r²SCAN+rVV10", "starting_structure": "a calculated one from the Alexandria database"}, "values": {"band_gap_eV": 2.72, "gap_type": "indirect", "valence_top_at": "zone-boundary point k = (0, 1, 0)", "conduction_bottom_at": "near k = (0.71, 0.43, −0.32)", "least_direct_gap_eV": 3.18, "least_direct_gap_at": "near k = (0.11, 1, −0.13)", "band_gap_with_spin_orbit_eV": 2.67, "least_direct_gap_with_spin_orbit_eV": 3.11}, "ground_state": {"method": "r²SCAN+rVV10", "program": "dft", "energy_above_hull_meV_per_atom": 41, "band_gap_eV": 2.26, "band_gap_with_spin_orbit_eV": 2.21, "magnetic_order": "none"}, "run_times": {"this_property": ["HSE06 single point with band energies (6 atoms, 45 k-points, bands at 7 k-points): 33 s on 16 vCPUs (Intel Xeon).", "HSE06 single point with band energies (6 atoms, 16 k-points, bands at 3 k-points): 11 s on 16 vCPUs (AMD EPYC).", "HSE06+SOC single point with band energies (6 atoms, 16 k-points, bands at 3 k-points): 67 s on 16 vCPUs (AMD EPYC).", "Together these used 30 vCPU-minutes."]}}